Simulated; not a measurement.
{"formula": "AgAlSnSe4", "space_group": "I-4", "property": "lattice thermal conductivity", "of": {"temperature_K": 300}, "method": {"name": "the phonons' Boltzmann equation with three-phonon, four-phonon and isotope scattering, and wave-like tunnelling between branches, on forces from r²SCAN+rVV10", "program": "The DFT code, phono3py 4.13 and FourPhonon 1.3, with our own scripts for the force constants", "known_error": "In our test of r²SCAN near 300 K on 44 crystals that are bonded in three dimensions, it lay typically 13% above single crystals' measured values and 50% above polycrystals', and one in ten was off by a factor of 2."}, "notes": ["The crystal is taken as perfectly ordered, and any mixing of its elements on one kind of site, as in a solid solution, would usually lower the conductivity, and greatly if their masses differ widely.", "The conductivity is a mean over directions, for the perfect lattice as it is at 0 K, whether or not that survives to this temperature.", "The force constants were fitted to the forces in 206 randomly displaced supercells, with Born charges found by perturbation theory with r²SCAN.", "The strongest bonds set the cubic forces' share, which says little of a loosely held atom.", "The carriers' medians are weighted by the heat that each mode carries, and that of the free path needn't be the product of the other two. These medians follow whichever modes still carry the heat, so more scattering can raise them.", "Branches are counted from the lowest at each wavevector.", "The phonons' mesh has 1,694 wavevectors, and a listed mode's share of the heat is that of all its equivalent wavevectors together. The modes nearest Γ also stand for the longer waves that the mesh misses, so their shares, and those of the lowest frequencies, depend on the mesh. The four-phonon rates are sampled at random, so the lifetime and share of a mode that is scattered mostly that way can be far off.", "Tunnelling between branches is in the conductivity, and is left out of the shares of the heat and of the medians.", "Wavevectors q are in the reciprocal axes of the conventional cell.", "The values leave out spin–orbit coupling.", "The remaining notes are on the crystal's structure and ground state.", "r²SCAN+rVV10 puts Cu's and Ag's filled d levels too high, so such a compound's gap is typically 0.6 to 1.1 eV too narrow, and can close."], "values": {"conductivity_W_per_m_K": 2.0, "conductivity_by_axis_W_per_m_K": {"a": 1.9, "b": 1.9, "c": 2.1}, "isotopically_pure_conductivity_W_per_m_K": 2.0, "conductivity_in_100_nm_grains_W_per_m_K": 1.2, "conductivity_by_axis_within_one_100_nm_grain_W_per_m_K": {"a": 1.1, "b": 1.1, "c": 1.4}, "frequency_below_which_heat_is_carried_in_100_nm_grains_cm-1": {"50%": 32, "90%": 69}, "percent_of_heat_by_the_lowest_three_branches_in_100_nm_grains": 74, "lattice_thermal_diffusivity_mm2_per_s": 1.4, "isochoric_heat_capacity_MJ_per_m3_K": 1.46, "heat_carriers": {"median_free_path_nm": 60, "median_speed_km_per_s": 1.6, "median_lifetime_ps": 31, "percent_of_heat_capacity_that_carries_half_the_heat": 0.66}, "frequency_below_which_heat_is_carried_cm-1": {"50%": 24, "90%": 62}, "percent_of_heat_by_frequency_cm-1": {"0 to 10": 10, "10 to 20": 26, "20 to 30": 27, "30 to 40": 17, "40 to 50": 4, "50 to 60": 4, "60 to 70": 5, "70 to 80": 2, "over 80": 3}, "percent_of_heat_by_branch": {"1": 39, "2": 25, "3": 20, "4": 3, "5": 4, "6": 5, "7 to 21": 4}, "modes_that_carry_the_most_heat": [{"branch": 1, "at": "q = (1/11, 0, 0)", "equivalent_wavevectors": 4, "frequency_cm-1": 9, "speed_km_per_s": 1.8, "lifetime_ps": 270, "percent_of_heat": 4.9}, {"branch": 3, "at": "q = (1/11, 0, 0)", "equivalent_wavevectors": 4, "frequency_cm-1": 16, "speed_km_per_s": 3.0, "lifetime_ps": 80, "percent_of_heat": 3.8}, {"branch": 1, "at": "q = (1/11, 0, 1/7)", "equivalent_wavevectors": 8, "frequency_cm-1": 8, "speed_km_per_s": 1.3, "lifetime_ps": 200, "percent_of_heat": 3.0}, {"branch": 3, "at": "q = (1/11, 0, 1/7)", "equivalent_wavevectors": 8, "frequency_cm-1": 23, "speed_km_per_s": 3.2, "lifetime_ps": 33, "percent_of_heat": 3.0}, {"branch": 1, "at": "q = (1/11, 1/11, 1/7)", "equivalent_wavevectors": 8, "frequency_cm-1": 12, "speed_km_per_s": 1.8, "lifetime_ps": 120, "percent_of_heat": 2.9}, {"branch": 2, "at": "q = (1/11, 0, 1/7)", "equivalent_wavevectors": 8, "frequency_cm-1": 14, "speed_km_per_s": 2.0, "lifetime_ps": 77, "percent_of_heat": 2.7}, {"branch": 3, "at": "q = (0, 0, 1/7)", "equivalent_wavevectors": 2, "frequency_cm-1": 14, "speed_km_per_s": 3.1, "lifetime_ps": 110, "percent_of_heat": 2.4}, {"branch": 2, "at": "q = (1/11, 0, 0)", "equivalent_wavevectors": 4, "frequency_cm-1": 11, "speed_km_per_s": 2.0, "lifetime_ps": 110, "percent_of_heat": 2.4}], "heat_capacity_weighted_anharmonic_linewidth_percent_of_frequency": 2.2, "cubic_forces_at_classical_thermal_displacements_percent_of_harmonic": 19, "four_phonon_percent_of_heat_carrying_phonons_scattering": 19, "tunnelling_percent_of_conductivity": 3}, "structure": {"cell": {"a": 5.907, "c": 10.712}, "sites": [["Ag", "2a", 0, 0, 0], ["Al", "2c", 0, 0.5, 0.25], ["Sn", "2b", 0, 0, 0.5], ["Se", "8g", 0.2465, 0.2402, 0.3563]], "relaxed_in": "r²SCAN+rVV10", "starting_structure": "a calculated one from the Materials Project"}, "ground_state": {"method": "r²SCAN+rVV10", "program": "dft", "energy_above_hull_meV_per_atom": 14, "magnetic_order": "none"}, "notes_on_the_results": {"notes": ["The conductivity would be 26% higher without four-phonon scattering, and 1% lower in the relaxation-time approximation.", "Our own correction for the longest sound waves, which phono3py's mesh samples poorly, gives 13% of the conductivity.", "The grains' walls are taken to scatter every phonon. The conductivity in grains includes 0.06 W/(m K) of tunnelling, which was calculated again with the walls' scattering added to the modes' widths. The values by axis within one grain include tunnelling.", "Tunnelling isn't calculated again for the mean values without four-phonon scattering and with one isotope of each element, but is held at 0.06 W/(m K).", "By the fitted force constants, the lowest optical mode at Γ is 47 cm⁻¹, moving the atoms mostly perpendicular to c, with 49% of its kinetic energy on Se and 45% on Ag; and the lowest mode of the waves that double the cell, at q = (1/2, 0, 1/2), is 34 cm⁻¹, with 51% of its kinetic energy on Se, 25% on Ag and 20% on Sn. Under 40 cm⁻¹ the fit can be off by tens of cm⁻¹, and can hide a weak instability. A mode can be low because its atoms are heavy, so these shares needn't show which atom is held most loosely.", "A separate calculation of its harmonic spectrum, by frozen waves, found no imaginary mode at its own wavevectors."]}, "run_times": {"this_property": ["Drawing of randomly displaced supercells: 2 s on 4 vCPUs (AMD EPYC).", "r²SCAN+rVV10 single point, 154 runs: from 7 s (35 atoms, 6 k-points) to 17 s (35 atoms, 12 k-points) on 16 vCPUs, summing to 28 min.", "r²SCAN+rVV10 single point, 56 runs: from 13 s (21 atoms, 9 k-points) to 34 s (21 atoms, 12 k-points) on 4 vCPUs (AMD EPYC), summing to 19 min.", "r²SCAN DFPT permittivity and Born charges with their ground state (7 atoms, 75 k-points, 6×6×6 k-mesh for the density and further k-points of its own for the field's response): 30 s on 16 vCPUs (AMD EPYC).", "phono3py and FourPhonon, phonon Boltzmann transport with three-phonon scattering and randomly sampled four-phonon processes, after a fit of force constants to given forces (7 atoms, 1,694 three-phonon q-points): 5.2 min on 16 vCPUs (AMD EPYC).", "Together these used 10 vCPU-hours."]}}